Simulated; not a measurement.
{"formula": "OsS2", "space_group": "Pa-3", "property": "relaxed structure and ground state", "method": {"name": "vdW-DF2", "program": "VASP 6.6.1", "in_general": "The crystal is relaxed with density functional theory in VASP, a plane-wave PAW code, using vdW-DF2, a nonlocal van der Waals functional, with spin. DFT starts from a learned potential's guess (PET-MAD or PET-OMat) where that lies near the starting structure, and from the starting structure too where the guess goes far. A few collinear magnetic orders are tried wherever a moment survives, and the relaxation keeps the starting symmetry unless such an order lowers it. All this is at 0 K, for perfectly ordered crystals, without zero-point energy, spin–orbit coupling or a Hubbard U. VASP gives the energies, forces and stresses, and our own optimiser moves the atoms and the cell, with the stress corrected for the finite cutoff."}, "structure": {"cell": {"a": 5.855}, "sites": [["Os", "4a", 0, 0, 0], ["S", "8c", 0.3808, 0.3808, 0.3808]], "relaxed_in": "vdW-DF2", "starting_structure": "a measured one from the Crystallography Open Database", "before_relaxation": {"space_group": "Pa-3", "cell": {"a": 5.619}, "sites": [["Os", "4a", 0, 0, 0], ["S", "8c", 0.3862, 0.3862, 0.3862]]}}, "values": {"volume_Å3_per_atom": 16.72, "density_g_per_cm3": 8.42, "formation_energy_eV_per_atom": -0.331, "band_gap_eV": 0.0, "magnetic_order": "none"}, "measured": ["Measured at an unlisted temperature: a = 5.619 Å (Stingl et al., Zeitschrift für Kristallographie, 1992; COD 9008419). The relaxed volume is 13.1% larger. In the measured cell, the relaxed fractional coordinates put every atom within 0.06 Å of its measured place."], "notes_on_the_results": {"notes": ["Relaxed OsS₂: space group Pa-3, 12 atoms in the primitive cell, 16.72 Å³ per atom, 8.42 g/cm³", "Neighbours: Os has 6 S at 2.44 Å [OsS₆ octahedron, angles 85 to 95°]. S has 1 S at 2.42 Å and 3 Os at 2.44 Å.", "Formation energy: −0.331 eV per atom, from hcp Os (space group P6_3/mmc) and orthorhombic S₈ (space group Fddd).", "Magnetism: no moments. No lower state came from starting with parallel spins.", "Band gap (vdW-DF2): none, as the valence and conduction bands overlap, by at least 0.24 eV. The density of states at the Fermi level, averaged over about 0.1 eV, is 0.06 per eV per atom."]}, "run_times": {"this_calculation": ["VASP, vdW-DF2 single point, 4 runs (12 atoms): from 28 s (128 k-points, light settings) to 49 s (250 k-points) on 16 vCPUs, summing to 2.5 min.", "The learned potential PET-OMat, finite-difference Hessian to precondition DFT's relaxation, 2 runs (12 atoms): 10 to 13 s each on 4 vCPUs (Intel Xeon).", "VASP, vdW-DF2 relaxation, 2 runs (12 atoms): 95 s (54 k-points, 4 steps) and 1.7 min (5×5×5 k-mesh, 3 steps) on 16 vCPUs.", "VASP, vdW-DF2 single point with band energies (12 atoms, 250 k-points, bands at 199 k-points): 2.8 min on 16 vCPUs (Intel Xeon).", "Together these used 2.3 vCPU-hours."]}}